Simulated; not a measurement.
{"formula": "Sc4CoPt2", "space_group": "R-3m", "property": "magnetic ground state among collinear orders", "method": {"name": "r²SCAN", "program": "dft", "known_error": "On metals of V to Ni other than oxides and halides in our tests, it told rightly whether a magnet has a net moment or is an antiferromagnet in 82 of 96, made strong magnets' net moments 14% too large on average, and gave moments to 13 of 22 that have no magnetic order. Its competing phases and elements may have used any of our builds. Put on one zero, their energies agreed within 0.13 meV per atom in nine of ten, but about one magnetic run in fifty ended in another state."}, "notes": ["The moments are spins alone, and a site's is that within a sphere whose radius is about 0.4 of its atom's shortest bond.", "The values with spin–orbit coupling rest on a further run, with no atom moved and the spins started along c. All the others leave it out.", "r²SCAN puts the magnetic metals Cr, Fe and Co too low in energy beside many of their compounds, so one that has been made can seem unstable, most of all where that element is among its competing phases.", "Plain r²SCAN's moments in the antiferromagnetic metals that we tested were about right where the measured ones are large, but 1 to 2 μB too high where those are about 2 μB or less. Plain r²SCAN also gives moments, small or large, to many metals that have no magnetic order."], "caution": "Some of these results are doubtful; see the notes after them.", "values": {"magnetic_order": "antiferromagnetic", "kind_of_order_is_decided_in_this_method": true, "net_moment_μB_per_formula_unit": 0.0, "site_moments_μB": {"Co": [1.27, -1.27]}, "with_spin_orbit": {"sizes_of_spin_moments_μB": {"Co": 1.29}}, "without_it_on_the_same_k_points": {"sizes_of_spin_moments_μB": {"Co": 1.27}}, "list_of_orders": [{"order": "the ground state's order (spins opposed in 2/3 of the Co–Co pairs at 4.55 Å and 2/3 at 7.86 Å)", "energy_meV_per_magnetic_atom": -17.2}, {"order": "spins opposed in 2/3 of the Co–Co pairs at 4.55 Å and 1/3 at 7.86 Å", "energy_meV_per_magnetic_atom": -10.9}, {"order": "spins opposed in none of the Co–Co pairs at 4.55 Å and all at 7.86 Å", "energy_meV_per_magnetic_atom": -4.7}, {"order": "parallel spins on Co", "energy_meV_per_magnetic_atom": 0}]}, "structure": {"cell": {"a": 4.548, "c": 22.213}, "sites": [["Sc", "6c", 0, 0, 0.125], ["Sc", "6c", 0, 0, 0.3759], ["Co", "3a", 0, 0, 0], ["Pt", "6c", 0, 0, 0.2516]], "relaxed_in": "r²SCAN", "starting_structure": "a calculated one from the Alexandria database"}, "ground_state": {"method": "r²SCAN", "program": "dft", "energy_above_hull_meV_per_atom": 27}, "notes_on_the_results": {"notes": ["By their coarse meshes of k-points, the list's energies can be several meV off.", "Spins are opposed in 2/3 of the Co–Co pairs at 4.55 Å. The spins form alternating (012) layers, 3.7 Å apart.", "This is the lowest state found from five collinear starts. The list's distances and energies, per Co, are from rougher runs with fewer k-points, on the structure relaxed from parallel spins. With the full k-points, and relaxed only where that promised a gain, this state lies 16.9 meV per Co below the state whose large Co spins are parallel. Relaxing this order promised next to no gain, so its structure is the one to which the parallel start relaxed. The list leaves out the state without moments, which lies at +85."]}}